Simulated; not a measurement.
{"formula": "C8H7BF4O2Si", "space_group": "P-1", "property": "refractive index and optical absorption", "method": {"name": "r²SCAN+rVV10 by independent particles, moved to HSE06's gap, without excitons, local fields, phonons or spin–orbit coupling", "program": "dft", "known_error": "In our tests on three crystals of molecules or rare-gas atoms the refractive index was 6 to 9% too high, partly because their relaxed cells are denser than the measured ones."}, "notes": ["Local fields, which are strong in a molecule or a molecular ion, would lower the index most along its bonds, and can halve the birefringence, though they hardly changed a carbonate's.", "The onsets rest on HSE06's gap, which is too narrow in such crystals, and leave out excitons, which lower a real edge and so take back much of that error, or reverse it. In our two tests, that gap lay 0.3 and 0.4 eV above the measured edge of absorption.", "Coordinates of k are in the reciprocal axes of the conventional cell.", "The remaining notes are on the crystal's structure and ground state.", "In a crystal of molecules, the gap in r²SCAN+rVV10 was typically 35 to 45% narrower than by G₀W₀ in our tests."], "values": {"refractive_index_at_long_wavelengths": 1.64, "electronic_permittivity": 2.68, "refractive_index_at_589_nm": 1.67, "refractive_index_at_589_nm_by_polarisation": {"at 24° from a": 1.48, "at 19° from b": 1.74, "at 17° from c": 1.77}, "birefringence_at_long_wavelengths": 0.261, "birefringence_at_589_nm": 0.294, "abbe_number": 27, "onset_of_direct_absorption_at_1_per_μm_eV": 4.64, "onset_above_band_gap_eV": 0.09, "onset_of_direct_absorption_at_10_per_μm_eV": 5.01, "direct_absorption_at_589_nm_per_μm": 0, "efficiency_of_an_ideal_solar_cell_0.5_μm_thick_by_direct_absorption_percent": 0.0}, "structure": {"cell": {"a": 6.896, "b": 8.09, "c": 9.131, "alpha": 84.35, "beta": 88.15, "gamma": 83.45}, "sites": [["H", "2i", -0.0176, 0.2218, 0.0972], ["H", "2i", 0.0356, 0.0263, 0.202], ["H", "2i", 0.1468, 0.0629, 0.0272], ["H", "2i", 0.3592, 0.9119, 0.7197], ["H", "2i", 0.4285, 0.9951, 0.8801], ["H", "2i", 0.4877, 0.9243, 0.2931], ["H", "2i", 0.4978, 0.6467, 0.0494], ["Si", "2i", 0.3051, 0.1958, 0.2134], ["B", "2i", 0.3706, 0.5064, 0.1997], ["C", "2i", 0.0976, 0.1211, 0.1267], ["C", "2i", 0.1697, 0.3399, 0.6407], ["C", "2i", 0.1853, 0.2399, 0.5247], ["C", "2i", 0.2151, 0.5033, 0.6164], ["C", "2i", 0.2477, 0.2995, 0.3869], ["C", "2i", 0.2737, 0.5658, 0.477], ["C", "2i", 0.2927, 0.4664, 0.3614], ["C", "2i", 0.4783, 0.9611, 0.7711], ["O", "2i", 0.3724, 0.3707, 0.1175], ["O", "2i", 0.4359, 0.6514, 0.1474], ["F", "2i", 0.1096, 0.2827, 0.774], ["F", "2i", 0.1373, 0.0835, 0.5511], ["F", "2i", 0.2018, 0.5992, 0.7279], ["F", "2i", 0.3126, 0.7253, 0.4601]], "relaxed_in": "r²SCAN+rVV10", "starting_structure": "a measured one from the Crystallography Open Database"}, "ground_state": {"method": "r²SCAN+rVV10", "program": "dft", "energy_above_hull_meV_per_atom": 436, "magnetic_order": "none"}, "notes_on_the_results": {"notes": ["Every transition is moved up by 0.82 eV, which makes the least direct gap 4.58 eV, as in HSE06. The band gap in HSE06 is 4.55 eV, and without phonons nothing is absorbed between the two.", "The transition across r²SCAN+rVV10's least direct gap, at the zone-boundary point k = (0.5, 0.5, 0.5), is forbidden or nearly so: its Kane energy 2|p|²/m is under 0.01 eV. The first transition at that point whose mean Kane energy is 1 eV or more lies 0.45 eV higher.", "Some polarisation reaches 1 per μm at 4.59 eV, and at 5.58 eV all of them do, a spread of 0.99 eV. The first polarisation lies at 45° from c and the last at 24° from a, 58° apart.", "Up to 12 eV, the mean ε₂, smoothed by 0.1 eV, has peaks of 3.8 at 5.3 eV, 5.1 at 6.2 eV and 0.38 at 7.1 eV.", "The remaining notes are on the crystal's structure and ground state.", "Its volume ends 6% smaller than in the measured structure from which it began. The calculation leaves out thermal and zero-point expansion."]}, "run_times": {"this_property": ["HSE06 single point with band energies (46 atoms, 12 k-points, bands at 6 k-points): 22 s on 16 vCPUs (AMD EPYC).", "r²SCAN+rVV10 single point with independent-particle optics (46 atoms, 36 k-points, 18-point k-mesh for the optics, 204 bands, k·p interpolation between the k-points): 46 s on 16 vCPUs (AMD EPYC).", "r²SCAN+rVV10 single point with independent-particle optics (46 atoms, 36 k-points, 1 k-point for the optics, 72 empty bands): 23 s on 16 vCPUs (AMD EPYC).", "Together these used 24 vCPU-minutes."]}}